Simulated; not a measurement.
{"material": "amorphous Lu₀.₈B₀.₂O₁.₅ on GaN", "family": "amorphous insulators on GaN and silicon carbide", "design": {"channel": "GaN", "host": "Lu", "guest": "B", "share": 0.2, "nitrogen": 0}, "what": "band alignment of amorphous Lu₀.₈B₀.₂O₁.₅ on GaN(0001)", "method": "The line-up is the mean of 10 stacks in r²SCAN, and the insulator's edges are the median of 6 vibrating cells in dielectric-dependent PBE0. All were quenched with the learned potential PET-MAD. The channel's edges are HSE06's, with spin–orbit coupling. The code is our DFT code, but for the channel's lattice and spin–orbit shift and the permittivity, which are VASP's. The interfaces are abrupt, with no interlayer. A stack has a gap if r²SCAN gives it over 0.3 eV at its one k-point. The others are averaged in, and the barriers are unsound if they are the majority. The optical permittivity is from r²SCAN in VASP.", "check_against_measurements": {"summary": "Barriers for holes were compared with 18 photoemission values from three groups, mostly of simple oxides on GaN. A change of insulator within one group's values was 0.63 eV off, against 1.03 eV for predicting no change, but among the metal oxides alone it was hardly better than predicting no change. Barriers for electrons failed the same check (1.6 eV off, no better than no change), and oxynitrides, the interface's own dipole and the other properties are unchecked.", "properties": {"barrier for holes": {"bar": "missed, with an error in a change of 0.63 eV, where 0.5 was allowed and predicting no change gives 1.03", "least_change_taken_as_resolved": "0.65 eV"}}, "failed": {"barrier for electrons": "an error in a change of 1.63 eV, against a bar of 0.50 and 1.60 for predicting no change"}}, "known_limit": "Against 12 measured cases on GaN and SiC, ten of this method's conduction edges were within about 0.8 eV, as often high as low. MgO's was about 3 eV too low, and that of an oxide of Al and Ti 1.5 eV too high. So a change in the barrier for electrons between insulators was no better than predicting none.", "caveats": ["By our own rule, a cell is partly crystallised if its cations' strongest Bragg peak is over half a perfect crystal's. Glassy ones have 0.15 to 0.4 of it, and some lie between.", "The hybrid's gaps of these glasses can miss those of real films by about 2 eV either way. Silica's is 9.9 eV against a measured 8.9 (Afanas'ev and Stesmans, 2000), and MgO's barriers on GaN are 2.3 eV for holes and 0.1 for electrons, against a measured 1.2 and 2.8 (Supardan and colleagues, 2019)."], "percent_of_stacks_with_a_gap": 100.0, "channel_gap_ev": 3.154, "values": {"electron_barrier_ev": 1.99, "hole_barrier_ev": 1.011, "insulator_gap_ev": 6.155, "density_g_cm3": 8.402, "optical_permittivity": 3.469}, "standard_errors_of_sampling": {"electron_barrier_ev": 0.106, "hole_barrier_ev": 0.11, "insulator_gap_ev": 0.052, "density_g_cm3": 0.082, "optical_permittivity": 0.027}, "partly_crystallised_but_counted_with_the_rest": {"stacks": "0 of 10", "cells_of_the_glass": "0 of 6"}, "definitions": "The barrier for holes is the channel's valence edge less the insulator's, and that for electrons is the insulator's conduction edge less the channel's. By our own rule, the glass's valence edge passes over one filled level for every 20 anions, which in oxides usually puts it 0.2 to 0.7 eV under the highest, and with nitrogen can put it further. Its conduction edge passes over up to as many empty levels that are spread over fewer than ten atoms.", "run_times": ["r²SCAN and HSE06 on the channel's crystal in our DFT code (4 atoms): 11 s on 16 vCPUs (Intel Xeon).", "melt, quench and vibrations of the glass with PET-MAD, 6 runs (100 atoms): 1,889 to 2,321 s each on 4 vCPUs (AMD EPYC).", "r²SCAN relaxation of the glass in our DFT code, 6 runs (100 atoms): 210 to 1,220 s each on 16 vCPUs (AMD EPYC, Intel Xeon).", "levels of the glass in our DFT code, once with HSE06 and twice with dielectric-dependent PBE0, 6 runs (100 atoms): 489 to 1,561 s each on 16 vCPUs (Intel Xeon).", "melt and quench of the insulator on the channel with PET-MAD, 10 runs (287 atoms): 916 to 2,690 s each on 16 vCPUs (AMD EPYC, Intel Xeon).", "r²SCAN relaxation of the stack in our DFT code, 10 runs (377 atoms): 403 to 1,045 s each on 16 vCPUs (Intel Xeon)."]}